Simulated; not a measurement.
{"formula": "CsKVS3", "space_group": "C2/m", "property": "electric field gradients and quadrupole couplings", "method": {"name": "r²SCAN+rVV10", "program": "dft", "known_error": "In our tests on 74 crystals, 83 quadrupole couplings of various elements lay typically 10% from the measured ones, and within 25% four times in five, though small ones can be far off."}, "notes": ["The gradients are for atoms at rest. Vzz is the tensor's principal value of largest size. A coupling is the size of eQVzz/h, for the isotope's tabulated quadrupole moment Q (Stone, IAEA, INDC(NDS)-0833, 2021). A site's number counts its element's sites in the structure's order."], "caution": "Some of these results are doubtful; see the notes after them.", "values": {"sites": {"Cs": {"Vzz_1e21_V_per_m2": 1.81, "asymmetry": 0.31, "isotope": "133Cs", "quadrupole_coupling_size_MHz": 0.15, "highest_NQR_line_MHz": 0.032}, "K": {"Vzz_1e21_V_per_m2": -0.94, "asymmetry": 0.24, "isotope": "39K", "quadrupole_coupling_size_MHz": 1.37, "highest_NQR_line_MHz": 0.69}, "V": {"Vzz_1e21_V_per_m2": 5.57, "asymmetry": 0.6, "Vzz_axis": "at 34° to its shortest bond (to S)", "isotope": "51V", "quadrupole_coupling_size_MHz": 7.01, "highest_NQR_line_MHz": 1.45}, "S1": {"Vzz_1e21_V_per_m2": -1.96, "asymmetry": 0.89, "isotope": "33S", "quadrupole_coupling_size_MHz": 3.28, "highest_NQR_line_MHz": 1.84}, "S2": {"Vzz_1e21_V_per_m2": 2.29, "asymmetry": 0.47, "isotope": "33S", "quadrupole_coupling_size_MHz": 3.85, "highest_NQR_line_MHz": 1.99}, "S3": {"Vzz_1e21_V_per_m2": -1.42, "asymmetry": 0.92, "isotope": "33S", "quadrupole_coupling_size_MHz": 2.39, "highest_NQR_line_MHz": 1.35}}}, "structure": {"cell": {"a": 13.385, "b": 6.971, "c": 9.742, "beta": 128.26}, "sites": [["Cs", "4i", 0.2055, 0, 0.8204], ["K", "4i", 0.4192, 0, 0.6489], ["V", "4i", 0.1124, 0, 0.1723], ["S", "4g", 0, 0.2504, 0], ["S", "4i", 0.1174, 0, 0.3958], ["S", "4i", 0.3012, 0, 0.2472]], "relaxed_in": "r²SCAN+rVV10", "starting_structure": "a guess, made by putting other elements into another crystal's structure, and relaxing or resizing it with learned potentials"}, "ground_state": {"method": "r²SCAN+rVV10", "program": "dft", "energy_above_hull_meV_per_atom": 3, "magnetic_order": "none"}, "notes_on_the_results": {"notes": ["By Löwdin's projections, V's d orbitals hold 3.77 electrons, and dxy + dx²−y² − (dxz + dyz)/2 − dz² is +0.46, with z along the axis of Vzz. These counts move charge from anions to cations, so they compare only between sites with like neighbours, and to about 0.03 electron. A positive imbalance makes Vzz more positive, but uneven p orbitals, which aren't counted, often outweigh it.", "Where the asymmetry is near 1, Vzz's sign and axis say little.", "The remaining notes are on the crystal's structure and ground state.", "At its size, the gap in r²SCAN+rVV10 is typically 20 to 40% too narrow, by our tests, and can be under half the real one."]}, "run_times": {"this_property": ["r²SCAN+rVV10 single point with electric field gradients (12 atoms, 120 k-points): 13 s on 16 vCPUs (Intel Xeon).", "r²SCAN+rVV10 single point (12 atoms, 120 k-points): 12 s on 16 vCPUs (AMD EPYC).", "Together these used 6.7 vCPU-minutes."]}}